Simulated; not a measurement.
{"formula": "BaAu4Sn4", "space_group": "C2/m", "property": "Mössbauer parameters", "of": {"nucleus": "197Au"}, "method": {"name": "r²SCAN", "program": "dft", "known_error": "Those of linear gold(I) were 11 to 38% too small, and those of square-planar gold(III) up to 1.9 mm/s off, most of all where the measured one is near zero."}, "notes": ["Spin–orbit coupling is left out, which can move the gradients at and beside Au and Sn. In our tests it moved some heavy elements' by next to nothing, and Bi's in Bi₂Se₃ by over half.", "Where the asymmetry is near 1, the signs and Vzz's axis say little.", "The line was fitted to shifts from −1.47 to +2.45 mm/s, so one outside that range may be further off."], "values": {"sites": {"Au1": {"isomer_shift_mm_per_s": null, "quadrupole_splitting_mm_per_s": 2.06, "Vzz_1e21_V_per_m2": 17.5, "asymmetry": 0.83, "Vzz_axis": "at 64° to its shortest bond (to Sn)"}, "Au2": {"isomer_shift_mm_per_s": null, "quadrupole_splitting_mm_per_s": -1.1, "Vzz_1e21_V_per_m2": -9.11, "asymmetry": 0.92, "Vzz_axis": "at 17° to its shortest bond (to Sn)"}}}, "structure": {"cell": {"a": 12.783, "b": 4.866, "c": 9.906, "beta": 129.87}, "sites": [["Ba", "2a", 0, 0, 0], ["Au", "4i", 0.2976, 0, 0.6718], ["Au", "4i", 0.4274, 0, 0.2024], ["Sn", "4i", 0.1996, 0, 0.8471], ["Sn", "4i", 0.3505, 0, 0.4391]], "relaxed_in": "r²SCAN", "starting_structure": "a calculated one from the Alexandria database"}, "ground_state": {"method": "r²SCAN", "program": "dft", "energy_above_hull_meV_per_atom": 59, "magnetic_order": "none"}, "notes_on_the_results": {"notes": ["The parameters are for atoms at rest. Velocities are for the γ ray of 77.3 keV. The splitting has the sign of eQVzz, for the ground level's tabulated quadrupole moment Q of +547 mb (Stone, IAEA, INDC(NDS)-0833, 2021). A site's number counts its element's sites in the structure's order.", "At Au1 the isomer shift comes out as +3.91 mm/s.", "At Au2 the isomer shift comes out as +3.38 mm/s.", "By Löwdin's projections in the DFT code, Au1's d orbitals hold 9.66 electrons, and dxy + dx²−y² − (dxz + dyz)/2 − dz² is −0.05, with z along the axis of Vzz; Au2's d orbitals hold 9.63 electrons, and dxy + dx²−y² − (dxz + dyz)/2 − dz² is +0.04, with z along the axis of Vzz. These counts move charge from anions to cations, so they compare only between sites with like neighbours, and to about 0.03 electron. A positive imbalance makes Vzz more positive, but uneven p orbitals, which aren't counted, often outweigh it.", "The isomer shift is against a source in Pt, from the density at the nucleus by a straight line that is fitted to the measured shifts of 12 sites. It misses those by nearly a fifth of their range, so the shift isn't given as a value."]}, "run_times": {"this_property": ["r²SCAN single point with electric field gradients (9 atoms, 1,944 k-points): 1.8 min on 16 vCPUs (Intel Xeon).", "r²SCAN single point with electric field gradients on a coarser k-mesh as a check (9 atoms, 900 k-points): 3.1 min on 4 vCPUs (Intel Xeon).", "r²SCAN single point (9 atoms, 375 k-points): 19 s on 16 vCPUs (AMD EPYC).", "Together these used 46 vCPU-minutes."]}}